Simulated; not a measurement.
{"formula": "CdSnSbAs", "space_group": "Cc", "property": "surface energy and work function", "of": {"face": "(0 0 1)", "terminations": ["SbAs, with CdSn at 1.55 Å beneath it as cut", "CdSn, with SbAs at 1.55 Å beneath it as cut"]}, "method": {"name": "r²SCAN+rVV10 on a slab", "program": "dft", "known_error": "In our r²SCAN tests, work functions were 0.2 eV too low on average and up to 0.7 (37 faces of 16 crystals), and five elements' mean surface energies within 21% of measurement; compounds' are untested."}, "notes": ["The surface stress is rough: in our test on one face of a metal, it went from 0.8 to 1.9 N/m with the mesh and the thickness.", "The cut breaks 2.5 Cd–As (2.65 Å), 2.5 Cd–Sb (2.81 Å), 2.5 Sn–As (2.63 Å) and 2.5 Sn–Sb (2.81 Å) bonds per nm², for the two new faces together.", "The slab's two sides differ, so its energy and stress are their means, and any pair of numbers is in the order of the terminations.", "The slab is bare and stoichiometric. A learned potential (PET-OMat) chose its cut and starting positions, from which r²SCAN+rVV10 relaxed it, with its middle held. A reconstruction may have been missed, and no other thickness was tried.", "The values leave out spin–orbit coupling."], "caution": "Some of these results are doubtful; see the notes after them.", "values": {"mean_surface_energy_J_per_m2": 0.77, "work_function_eV": [5.03, 4.26], "mean_tensile_surface_stress_averaged_over_directions_N_per_m": 0.7, "outer_atoms_move_out_from_slab_middle_A": [{"Sb": -0.15, "As": -0.04}, {"Cd": -0.72, "Sn": 0.14}]}, "structure": {"cell": {"a": 8.949, "b": 8.951, "c": 7.598, "beta": 125.32}, "sites": [["Cd", "4a", 0, 0.1382, 0], ["Sn", "4a", 0.0237, 0.3849, 0.5001], ["Sb", "4a", 0.1389, 0.1237, 0.7504], ["As", "4a", 0.1379, 0.3771, 0.2497]], "relaxed_in": "r²SCAN+rVV10", "starting_structure": "a calculated one from the Open Quantum Materials Database", "slab": {"atoms": 24, "thickness_A": 18.6, "surface_cell": {"a": 6.33, "b": 6.33, "gamma": 90.0}}}, "ground_state": {"method": "r²SCAN+rVV10", "program": "dft", "energy_above_hull_meV_per_atom": 9, "magnetic_order": "none"}, "notes_on_the_results": {"notes": ["Relaxing forms new Sb–As bonds of 2.60 Å.", "It moves Sb atoms by up to 1.0 Å, so the values are of a face that has rearranged, and may no longer end as it was cut.", "Another cut of this face gives 0.66 J/m², as the mean of its two sides.", "The remaining notes are on the crystal's structure and ground state.", "The ground state's bands, in r²SCAN+rVV10, touch or overlap only slightly, and that functional can close a real gap."]}, "run_times": {"this_property": ["The learned potential PET-OMat, first guess at the structure, which DFT may not use (8 atoms): 10 s on 4 vCPUs (AMD EPYC).", "The learned potential PET-OMat, screening and relaxations of candidate slabs, 3 runs (at most 112 atoms): from 43 s (1 face) to 5.0 min (14 faces) on 16 vCPUs, summing to 7.0 min.", "r²SCAN+rVV10 relaxation in a fixed cell, 5 runs (cell with vacuum): from 77 s (24 atoms, 30 k-points, 6 steps) to 6.3 min (48 atoms, 20 k-points, 11 steps) on 16 vCPUs (AMD EPYC), summing to 14 min.", "r²SCAN+rVV10 single point, 10 runs: from 21 s (8 atoms, 891 k-points) to 3.4 min (48 atoms, 40 k-points, cell with vacuum) on 16 vCPUs (AMD EPYC), summing to 16 min.", "r²SCAN+rVV10 single point with band energies, 3 runs (cell with vacuum): from 2.3 min (24 atoms, 56 k-points, bands at 20 k-points) to 4.2 min (48 atoms, 45 k-points, bands at 17 k-points) on 16 vCPUs (AMD EPYC), summing to 10 min.", "Together these used 13 vCPU-hours.", "These runs were for 5 cuts of its faces together."]}}